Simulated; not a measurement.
{"fragment": "CH3NC(CH2)NCH3", "formula": "C4H8N2", "face": "CoSi₂(111)", "about": "Part of a network of reactions for the thermal atomic layer deposition of CoSi2 on itself. The slab was cut from the crystal at rev-vdW-DF2's lattice (a = 5.349 Å), and is 10.7 Å thick, with its lowest 50% of atoms held and Si outermost. In rev-vdW-DF2 it had the lowest surface energy of 18 endings of 9 low-index faces that aren't polar, each in its smallest cell, at chemical potentials midway between those of the film's equilibria with its two neighbouring solids. In rev-vdW-DF2's tests of this slab with Cl, CO and an adatom, a finer k-mesh than the energies' moved an energy of adsorption by up to 0.02 eV (1.6%), a wider cell (where the site was the same) by 0.01 eV (1.2%), and more held layers by 0.09 eV (7.5%), where the percentages are of those energies' mean size.", "method": "Plane-wave PAW DFT. rev-vdW-DF2 made the structures and vibrations, from starts that learned potentials proposed, and r²SCAN+rVV10, optB88-vdW and RPBE are single points on those structures. optB88-vdW is close kin to rev-vdW-DF2, so their agreement shows little, and RPBE has no dispersion, so it binds large fragments too weakly. A star marks what is adsorbed. Each fragment is alone in its cell on a clean face, where a film that grows is crowded and rough. Energies are electronic, with no zero-point energy unless they say so. The slab is Co36Si72, with its lowest 54 atoms held, in a cell of 1.12 nm² by 27.5 Å, with a dipole correction. Its k-mesh is 2×2 shifted for structures and 3×3 shifted for energies, which are extrapolated from a Gaussian smearing of 0.2 eV. Each energy had a search for lower electronic states. rev-vdW-DF2's also tested for a magnet, and the other methods have spin only where it found one. Free molecules and solids were relaxed in rev-vdW-DF2 too, in cells and meshes of their own, and each method has one cutoff for them and the slab. Atoms count as bonded within 1.22 times the sum of their covalent radii plus 0.1 Å, and hollows of different stacking aren't told apart. Wavenumbers are with the slab held still, so by the reduced mass the stretch of a bond to one of its atoms is too low, by up to about half where that atom is much the lighter.", "search": "The learned potential PET-MAD relaxed 112 starts, which were made by docking it at random sites. It then tried 96 changes to the lowest. Another learned potential relaxed 144 more starts. DFT relaxed 5 of the proposed structures.", "known_errors": ["Against 9 binding energies of H, O and small molecules on Ru, Rh and Ir, derived from measurements, the mean absolute error was 0.33 eV (29% of the mean size) in rev-vdW-DF2, 0.49 (43%) in r²SCAN+rVV10, 0.33 (29%) in optB88-vdW and 0.29 (25%) in RPBE. In rev-vdW-DF2, all of them were too strong. RPBE's error is mostly that of NH₃ and two alkanes, which it binds too weakly or not at all. In rev-vdW-DF2, 7 differences between them of over 0.2 eV (0.61 on average) were 25% off, and 100% had the right sign. So rev-vdW-DF2 missed our pass mark (0.2 eV and 25%, with differences under 50% off and 85% right in sign). Trends between faces are barely tested. No measured case had a halogen, a precursor or a large ligand, or was on Mo or a compound.", "A random 75 early fragments were searched again, about three times as hard and from another seed. In rev-vdW-DF2 that found a state over 0.1 eV lower (3% of a mean formation energy) in 6 of them, by at most 0.8 eV. The larger ones among them had had about 50 to 65 starts on PET-MAD, where later ones have 112."], "first_starts_that_became_something_else_on_PET-MAD": {"cyclo[C(NCH3)CH2N(CH3)]*": 1, "cyclo[C(CH2)N(CH3)N(CH3)]*": 1}, "formation_energy_eV": {"reaction": "4 CH4(g) + 2 NH3(g) → CH3NC(CH2)NCH3* + 7 H2(g)", "rev-vdW-DF2": 3.6, "r²SCAN+rVV10": 4.01, "optB88-vdW": 3.5, "RPBE": 5.78, "range": "2.28 eV, 54% of their mean size (0.51 eV without RPBE)", "signs": "agree"}, "in_rev-vdW-DF2": {"bonded": "N to 1 Si; N to 1 Co and 1 Si", "bonds_to_the_slab_Å": {"N5–Si(s)": [1.8], "N10–Si(s)": [1.84], "N10–Co(s)": [2.1]}, "own_bonds_Å": {"C1–C4": 1.35, "C4–N5": 1.38, "N5–C6": 1.46, "C4–N10": 1.46, "N10–C11": 1.49}, "bader_charge_e": -1.29, "bader_charges_e": {"C1": -0.06, "C4": 0.66, "N5": -1.39, "C6": 0.33, "N10": -1.31, "C11": 0.29}, "work_function_eV": {"clean": 5.15, "with_it": 4.33}, "d_band_centre_of_the_bonded_atoms_when_clean_eV": -1.26, "largest_move_of_a_slab_atom_Å": 0.12, "poses_and_their_eV_above_it_on_the_structures_mesh": [["N to 1 Si; N to 1 Co and 1 Si", 0.0], ["N to 1 Co and 1 Si; N to 1 Si", 0.0], ["C to 1 Si; N to 1 Co and 1 Si", 0.4], ["C to 1 Si; C to 1 Co; N to 1 Si (×2)", 0.42], ["C to 1 Co and 1 Si; C to 1 Co; N to 1 Si (×2)", 0.43]], "structure_Å": "C1 0.00 0.00 2.70; H2 -0.59 -0.91 2.83; H3 -0.32 0.90 3.22; C4 1.13 -0.02 1.96; N5 1.99 1.04 1.76; C6 1.91 2.18 2.67; H7 2.71 2.89 2.42; H8 2.05 1.83 3.71; H9 0.95 2.71 2.60; N10 1.56 -1.25 1.30; C11 2.26 -2.12 2.28; H12 1.58 -2.34 3.12; H13 3.15 -1.59 2.66; H14 2.56 -3.06 1.80; Si(s) 2.49 1.28 0.05; Co(s) 2.47 -0.94 -0.56; Si(s) 0.49 -2.06 0.04"}, "run_times": ["a search for a fragment's poses with the learned potential PET-MAD (122 atoms): 1,126 s on 16 vCPUs (AMD EPYC).", "relaxations with a learned potential, and not DFT (122 atoms): 12 s on one shared H100.", "rev-vdW-DF2 relaxation of a slab, 6 runs (108 to 122 atoms): 32 to 227 s each on 16 vCPUs (AMD EPYC).", "rev-vdW-DF2 single point on a slab, with a search for lower electronic states, 3 runs (108 to 122 atoms): 19 to 488 s each on 16 vCPUs (AMD EPYC).", "r²SCAN+rVV10 single point on a slab, with a search for lower electronic states, 2 runs (108 to 122 atoms): 115 to 160 s each on 16 vCPUs (AMD EPYC).", "optB88-vdW single point on a slab, with a search for lower electronic states, 2 runs (108 to 122 atoms): 45 to 93 s each on 16 vCPUs (AMD EPYC).", "RPBE single point on a slab, with a search for lower electronic states, 2 runs (108 to 122 atoms): 34 to 53 s each on 16 vCPUs (AMD EPYC).", "rev-vdW-DF2 force constants of an adsorbate by finite differences in the DFT code, 3 runs (122 atoms): 352 to 649 s each on 16 vCPUs (AMD EPYC)."]}